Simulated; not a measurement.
{"formula": "CoNi2Pt6", "space_group": "P-1", "property": "magnetocrystalline anisotropy and orbital moments", "method": {"name": "r²SCAN with spin–orbit coupling, in the projected form, by second variation, summed by tetrahedra, without the spins' canting", "program": "dft", "known_error": "On 20 ferromagnetic metals in our tests, given their measured structures and orders, it had the measured easy direction for 16 and the anisotropy constant within a factor of two for 10, but another order can reverse its sign. r²SCAN has no unique form for spins that can tilt. On 60 random magnets with small cells, in the DFT code but with smearing, older PAW data and coarser k-meshes, the spin–orbit part in its multicollinear form, which we trust less, differed from the projected form's by a median of 21%, and had the other sign for 6."}, "notes": ["The anisotropy field is 2K/M, the magnetic hardness is √(K/μ₀M²), and the bound on the energy product is for a coercivity as large as that field.", "With so heavy an element, second variation can be a third off a self-consistent result.", "The anisotropy is for 0 K, and includes the dipolar energy. We haven't tested the orbital moments against measurements.", "An element's sites are numbered as they come in the structure.", "The remaining notes are on the crystal's structure and ground state.", "r²SCAN puts the magnetic metals Cr, Fe and Co too low in energy beside many of their compounds, so one that has been made can seem unstable, most of all where that element is among its competing phases.", "r²SCAN can give a metal moments that are too large, or that the real one lacks, and can choose the wrong order."], "caution": "The crystal's structure or ground state is in some doubt; see the notes after the results.", "values": {"anisotropy_constant_MJ_per_m3": 0.98, "anisotropy_energy_meV_per_magnetic_atom": 0.26, "easy_axis": "[−0.85 0.21 1]", "hard_axis": "[1 −0.74 0.44]", "direction_is_clear_of_the_k_point_error": true, "anisotropy_field_T": 4.3, "magnetic_hardness_parameter": 1.94, "bound_on_the_energy_product_kJ_per_m3": 65, "spin_magnetisation_T": 0.57, "orbital_moments_μB": {"spins along [−0.85 0.21 1]": {"Co": 0.05, "Ni": 0.012, "Pt1": 0.071, "Pt2": 0.1, "Pt3": 0.083}, "spins along [0.48 1 0.01]": {"Co": 0.059, "Ni": 0.012, "Pt1": 0.079, "Pt2": 0.093, "Pt3": 0.084}}}, "structure": {"cell": {"a": 4.669, "b": 4.708, "c": 6.073, "alpha": 82.85, "beta": 75.01, "gamma": 79.23}, "sites": [["Co", "1a", 0, 0, 0], ["Ni", "2i", 0.1116, 0.2265, 0.5545], ["Pt", "2i", 0.2156, 0.4546, 0.1179], ["Pt", "2i", 0.3203, 0.6797, 0.6641], ["Pt", "2i", 0.4406, 0.8936, 0.227]], "relaxed_in": "r²SCAN", "starting_structure": "a calculated one from the Alexandria database"}, "ground_state": {"method": "r²SCAN", "program": "dft", "energy_above_hull_meV_per_atom": 45, "magnetic_order": "ferromagnetic"}, "notes_on_the_results": {"notes": ["Spin–orbit coupling is added to the collinear state by second variation. In r²SCAN the spin moments within atomic spheres are Co 2.26, Ni 1.03, Pt1 0.35, Pt2 0.38, Pt3 0.37 μB. The magnetic atoms are taken to be those of Co and Ni.", "The easiest direction is [−0.85 0.21 1]. Spins along [0.48 1 0.01] cost 0.258 meV per magnetic atom more, and along [1 −0.74 0.44], the hardest, 1.385. The barrier between the first two is K = 0.98 MJ/m³, to within about 0.11 from the k-points and how they are summed.", "In meV per magnetic atom, the energy along [0.48 1 0.01] less that along [−0.85 0.21 1] is made of +0.286 from spin–orbit coupling in second variation with smearing, −0.030 from removing the smearing and +0.002 from the dipolar fields between the atoms (without a sample's shape). Half the change in each element's spin–orbit energy is Co +0.001, Ni −0.097, Pt +0.563. That splits what two elements cause together equally between them, and would add up to the first part if second order were exact. Here the shares add up to +0.467, which is far from it, so they are at best a rough guide to which element causes the anisotropy.", "Orbital moments are means over a site's atoms, projected on orthogonalised (Löwdin) atomic orbitals, in second variation, and positive where parallel to the atom's spin.", "The dipolar part is summed over the spin density of the run without spin–orbit coupling. It leaves out each atom's field on itself, taking an atom to be all the points that lie nearest to it.", "In its projected form, r²SCAN sees the spin density only along the direction that is being tested, so a tilt of the spins away from that direction has no exchange field. Symmetry lets the spins cant when they lie along some of these directions. The projected form leaves out the energy of that canting, which can exceed the whole anisotropy, and reverse its sign.", "The finest k-mesh has 8,640 points. The directions' energies are summed on it by tetrahedra, which have no smearing but converge more slowly with the k-mesh. The density, the spin and orbital moments and the elements' shares have a Gaussian smearing of 0.1 eV. The PAW data and the cutoff, of 627 eV, are the defaults of the DFT code.", "The remaining notes are on the crystal's structure and ground state.", "The crystal lies 45 meV per atom above another structure of this formula, one built by analogy with a form of Fe₂CoPt₆, in space group Fmmm."]}, "run_times": {"this_property": ["r²SCAN single point (9 atoms, 320 k-points, spin-polarised): 1.7 min on 8 vCPUs (Intel Xeon).", "NumPy and SciPy, dipolar sum over the spin density: 4 s on 8 vCPUs (Intel Xeon).", "r²SCAN single point with force-theorem magnetic anisotropy, continued from the converged state, 2 runs (9 atoms, 320 k-points, spin-polarised): 12 min (2,560-point k-mesh for the non-self-consistent bands) and 25 min (8,640-point k-mesh for the non-self-consistent bands) on 8 vCPUs (Intel Xeon).", "Together these used 5.2 vCPU-hours."]}}